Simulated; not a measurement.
{"formula": "FeNi2Ir", "space_group": "P4/mmm", "property": "electric field gradients and quadrupole couplings", "method": {"name": "r²SCAN", "program": "our DFT code", "known_error": "These runs use our DFT code's usual PAW data, as the ground state did."}, "notes": ["The gradients are for atoms at rest. Vzz is the tensor's principal value of largest size. A coupling is the size of eQVzz/h, for the isotope's tabulated quadrupole moment Q (Stone, IAEA, INDC(NDS)-0833, 2021).", "Spin–orbit coupling is left out, which can move the gradients at and beside Ir. In our tests it moved some heavy elements' by next to nothing, and Bi's in Bi₂Se₃ by over half.", "The gradients are those of the magnetic state, whose order, uneven filling of the orbitals or slight distortion can give a site a gradient or an asymmetry that the structure's symmetry forbids. Where it makes a site's atoms differ, the largest is given. An NQR line leaves out the hyperfine field of that order, which would split it.", "The remaining notes are on the crystal's structure and ground state.", "r²SCAN puts the magnetic metals Cr, Fe and Co too low in energy beside many of their compounds, so one that has been made can seem unstable, most of all where that element is among its competing phases.", "r²SCAN can give a metal moments that are too large, or that the real one lacks, and can choose the wrong order."], "caution": "Some of these results are doubtful; see the notes after them.", "values": {"sites": {"Fe": {"Vzz_1e21_V_per_m2": 3.49, "asymmetry": 0.0}, "Ni": {"Vzz_1e21_V_per_m2": -2.81, "asymmetry": 0.72, "isotope": "61Ni", "quadrupole_coupling_size_MHz": 11.0, "highest_NQR_line_MHz": 5.96}, "Ir": {"Vzz_1e21_V_per_m2": -2.79, "asymmetry": 0.0, "Vzz_axis": "along c", "isotope": "191Ir", "quadrupole_coupling_size_MHz": 55.1, "highest_NQR_line_MHz": 27.6}}}, "structure": {"cell": {"a": 3.606, "c": 3.689}, "sites": [["Fe", "1a", 0, 0, 0], ["Ni", "2e", 0, 0.5, 0.5], ["Ir", "1c", 0.5, 0.5, 0]], "relaxed_in": "r²SCAN", "starting_structure": "a calculated one from the Alexandria database"}, "ground_state": {"method": "r²SCAN", "program": "our DFT code", "energy_above_hull_meV_per_atom": 9, "magnetic_order": "ferromagnetic"}, "notes_on_the_results": {"notes": ["By Löwdin's projections in our DFT code, Ir's d orbitals hold 8.19 electrons, and dxy + dx²−y² − (dxz + dyz)/2 − dz² is −0.01, with z along the axis of Vzz. These counts move charge from anions to cations, so they compare only between sites with like neighbours, and to about 0.03 electron. A positive imbalance makes Vzz more positive, but uneven p orbitals, which aren't counted, often outweigh it.", "The gradient at Ir is less sure than the known error says.", "The gradient at Ni is less sure than the known error says. In our repeats of gradients over 0.3 × 10²¹ V/m² that passed our other checks, our DFT code's and VASP's sizes differed by over a quarter at 17 of 48 sites of Ni, against 4% of the sites of most other elements.", "At Fe and Ni, a coarser mesh of k-points may change the gradient by up to a quarter, or by 0.04 × 10²¹ V/m² where it is small."]}, "run_times": {"this_property": ["Our DFT code, r²SCAN single point with electric field gradients (4 atoms, 20,328 k-points, spin-polarised): 52 s on 16 vCPUs (Intel Xeon).", "Our DFT code, r²SCAN single point with electric field gradients on a coarser k-mesh as a check (4 atoms, 8,092 k-points, spin-polarised): 1.7 min on 4 vCPUs (Intel Xeon).", "Our DFT code, r²SCAN single point (4 atoms, 4,212 k-points, spin-polarised): 90 s on 4 vCPUs (AMD EPYC).", "Together these used 27 vCPU-minutes."]}}